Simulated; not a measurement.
{"formula": "LaGe2", "space_group": "I4_1/amd", "property": "surface energy and work function", "of": {"face": "(1 0 5)", "termination": "Ge, with La at 0.23 Å, Ge at 0.46 Å and Ge at 0.63 Å beneath it as cut"}, "method": {"name": "r²SCAN on a slab", "program": "dft", "known_error": "In our r²SCAN tests, work functions were 0.2 eV too low on average and up to 0.7 (37 faces of 16 crystals), and five elements' mean surface energies within 21% of measurement; compounds' are untested."}, "notes": ["The surface stress is rough: in our test on one face of a metal, it went from 0.8 to 1.9 N/m with the mesh and the thickness.", "The cut breaks 24.4 La–Ge (3.31 to 3.39 Å) and 5.2 Ge–Ge (2.54 Å) bonds per nm², for the two new faces together.", "The slab is bare and stoichiometric. A learned potential (PET-OMat) chose its cut and starting positions, from which r²SCAN relaxed it, with its middle held. A reconstruction may have been missed, and no other thickness was tried."], "structure": {"origin_choice": 2, "cell": {"a": 4.322, "c": 15.504}, "sites": [["La", "4a", 0, 0.75, 0.125], ["Ge", "8e", 0, 0.25, 0.2932]], "relaxed_in": "r²SCAN", "starting_structure": "a calculated one from the Materials Project", "slab": {"atoms": 30, "thickness_A": 12.6, "surface_cell": {"a": 4.32, "b": 13.47, "gamma": 99.2}}}, "values": {"surface_energy_J_per_m2": 0.61, "work_function_eV": 3.6, "tensile_surface_stress_averaged_over_directions_N_per_m": 1.3, "outer_atoms_move_out_from_slab_middle_A": {"Ge": -0.2}}, "ground_state": {"method": "r²SCAN", "program": "dft", "energy_above_hull_meV_per_atom": 16, "magnetic_order": "none"}, "run_times": {"this_property": ["The learned potential PET-OMat, first guess at the structure, which DFT may not use (6 atoms): 10 s on 4 vCPUs (AMD EPYC).", "The learned potential PET-OMat, screening and relaxations of candidate slabs, 3 runs (at most 112 atoms): from 28 s (1 face) to 3.3 min (12 faces) on 16 vCPUs (AMD EPYC), summing to 4.5 min.", "r²SCAN relaxation in a fixed cell, 3 runs (cell with vacuum): from 14 s (12 atoms, 81 k-points, 5 steps) to 69 s (30 atoms, 36 k-points, 6 steps) on 16 vCPUs (AMD EPYC), summing to 2.1 min.", "r²SCAN single point, 3 runs (cell with vacuum): from 22 s (12 atoms, 169 k-points) to 85 s (30 atoms, 78 k-points) on 16 vCPUs (AMD EPYC), summing to 2.7 min.", "r²SCAN single point, 3 runs (6 atoms): from 47 s (1,521 k-points) to 84 s (1,690 k-points) on 4 vCPUs (AMD EPYC), summing to 3.4 min.", "Together these used 2.7 vCPU-hours.", "These runs were for 3 cuts of its faces together."]}}